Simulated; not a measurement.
{"formula": "KLaF4", "space_group": "Pnma", "property": "Bader charges", "method": {"name": "r²SCAN, with Bader's analysis of the density", "program": "our DFT code", "known_error": "In our tests on over 100 crystals, our DFT code's and VASP's mean charges of an element differed by 0.01 e in the median, and by about 0.3 e at most, in perchlorates, where our DFT code's match a calculation with all the electrons."}, "notes": ["A Bader charge is not an oxidation state: in a salt it's usually smaller, and in an alloy it also counts how the atoms share the space.", "Our own script averages the atoms' charges, and gives any maximum of the density on a bond between two like atoms of a non-metal or metalloid to those atoms.", "The remaining notes are on the crystal's structure and ground state.", "The gap of a halide in r²SCAN is typically 25 to 35% too narrow, by our tests."], "structure": {"cell": {"a": 6.315, "b": 3.841, "c": 15.616}, "sites": [["K", "4c", 0.2223, 0.25, 0.2022], ["La", "4c", 0.2516, 0.25, 0.9373], ["F", "4c", 0.0053, 0.25, 0.06], ["F", "4c", 0.0872, 0.25, 0.8029], ["F", "4c", 0.1021, 0.25, 0.3632], ["F", "4c", 0.1379, 0.25, 0.5372]], "relaxed_in": "r²SCAN", "starting_structure": "a calculated one from the Materials Project"}, "values": {"mean_charges_e": {"K": 0.89, "La": 2.37, "F": -0.82}, "mean_basin_volumes_Å3": {"K": 18.7, "La": 17.2, "F": 14.7}}, "ground_state": {"method": "r²SCAN", "program": "our DFT code", "energy_above_hull_meV_per_atom": 0, "magnetic_order": "none"}, "run_times": {"this_property": ["Our DFT code, r²SCAN single point with Bader charges (24 atoms, 100 k-points): 56 s on 4 vCPUs (Intel Xeon)."]}}